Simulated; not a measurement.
{"formula": "C10H10B2N4", "space_group": "P2_1/m", "property": "band gap", "method": {"name": "HSE06, without phonons or spin–orbit coupling, but for the values that name the coupling", "program": "dft", "known_error": "In our tests on crystals of molecules or rare-gas atoms, HSE06's gap was 2 to 4.6 eV narrower than our G₀W₀'s and 3.8 narrower than one measured band gap, though 0.3 above one edge of absorption."}, "notes": ["HSE06's band edges were sought on its k-mesh, at points where the ground state's bands lie at or near their edges, and where its own levels pointed to a narrower gap. So a place that symmetry doesn't fix is usually taken from those bands, and is only rough.", "Coordinates of k are in the reciprocal axes of the conventional cell."], "structure": {"cell": {"a": 4.062, "b": 15.63, "c": 8.115, "beta": 93.68}, "sites": [["C", "4f", 0.0596, 0.1066, 0.2341], ["C", "4f", 0.1712, 0.0351, 0.2438], ["C", "4f", 0.3096, 0.5474, 0.2551], ["C", "4f", 0.3653, 0.5979, 0.3968], ["C", "4f", 0.4228, 0.5972, 0.1269], ["H", "2e", 0.0225, 0.25, 0.8774], ["H", "2e", 0.0816, 0.25, 0.5244], ["H", "2e", 0.4175, 0.25, 0.0411], ["H", "2e", 0.51, 0.25, 0.4116], ["H", "4f", 0.0397, 0.6695, 0.7736], ["H", "4f", 0.3104, 0.5856, 0.5228], ["H", "4f", 0.4228, 0.5845, -0.0036], ["B", "2e", 0.3188, 0.25, 0.8978], ["B", "2e", 0.3794, 0.25, 0.5405], ["N", "4f", 0.5037, 0.6712, 0.3543], ["N", "4f", 0.4615, 0.1708, 0.8106]], "relaxed_in": "r²SCAN+rVV10", "starting_structure": "a measured one from the Crystallography Open Database"}, "values": {"band_gap_eV": 5.19, "gap_type": "indirect", "valence_top_at": "zone-boundary point k = (0.5, 0, −0.5)", "conduction_bottom_at": "Γ", "least_direct_gap_eV": 5.23, "least_direct_gap_at": "near k = (0.48, 0, −0.33)", "band_gap_with_spin_orbit_eV": 5.19}, "ground_state": {"method": "r²SCAN+rVV10", "program": "dft", "energy_above_hull_meV_per_atom": 495, "band_gap_eV": 4.33, "magnetic_order": "none"}, "notes_on_the_results": {"notes": ["Spin–orbit coupling doesn't change the gap in r²SCAN on this structure, and so is taken not to change HSE06's.", "The remaining notes are on the crystal's structure and ground state.", "Its volume ends 9% smaller than in the measured structure from which it began. The calculation leaves out thermal and zero-point expansion."]}, "run_times": {"this_property": ["HSE06 single point with band energies (52 atoms, 10 k-points, bands at 8 k-points): 28 s on 16 vCPUs (Intel Xeon).", "r²SCAN single point (52 atoms, 16 k-points): 32 s on 4 vCPUs (Intel Xeon).", "r²SCAN single point (52 atoms, 72 k-points): 19 s on 16 vCPUs (Intel Xeon).", "r²SCAN single point with band energies, 4 runs (52 atoms, 16 k-points): from 14 s (bands at 30 k-points) to 24 s (bands at 59 k-points) on 16 vCPUs (Intel Xeon), summing to 69 s.", "r²SCAN+SOC single point with band energies (52 atoms, 16 k-points, with a search for the band edges over many further k-points): 31 s on 16 vCPUs (Intel Xeon).", "Together these used 41 vCPU-minutes.", "Of these, the runs added for a study of the band edges with spin–orbit coupling (methods run: r²SCAN, r²SCAN+SOC) used 34 vCPU-minutes.", "A calculation may also rest on runs that weren't added for it."]}}